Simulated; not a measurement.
{"formula": "Ba3AlS4Br", "space_group": "Pnma", "property": "infrared spectrum", "method": {"name": "r²SCAN+rVV10, from the harmonic vibrations at Γ and the Born charges, with the response to a field in r²SCAN", "program": "dft", "known_error": "In our tests of r²SCAN on 200 measured infrared and Raman lines of 41 crystals, half of the frequencies were within 1.6% and nine in ten within 7%, soft ones worst, but no intensity was compared with a measurement."}, "notes": ["By symmetry, the optical modes are 16Ag + 11B1g + 16B2g + 11B3g, seen in Raman spectra alone; 15B1u + 10B2u + 15B3u, seen in infrared spectra alone; and 11Au, seen in neither.", "Only a few kinds of bond are examined in naming a mode's motion, so it may also stretch others.", "The lines are at their harmonic, transverse frequencies. Stability away from Γ wasn't calculated. Intensities are areas, averaged over directions and for a mole of the formula as it's written. A relative one has the largest as 100, and is null where symmetry forbids the line. Brackets give the direction of the field that is absorbed. Only the main shares of the kinetic energy are given.", "The remaining notes are on the crystal's structure and ground state.", "The gap in r²SCAN+rVV10 is typically 20 to 30% too narrow, by our tests."], "structure": {"cell": {"a": 12.35, "b": 9.621, "c": 8.473}, "sites": [["Ba", "4c", 0.0261, 0.25, 0.0864], ["Ba", "8d", 0.164, 0.0213, 0.5897], ["Al", "4c", 0.3945, 0.25, 0.8102], ["S", "4c", 0.2167, 0.25, 0.8621], ["S", "4c", 0.4915, 0.25, 0.0338], ["S", "8d", 0.0714, 0.5514, 0.1881], ["Br", "4c", 0.2673, 0.25, 0.33]], "relaxed_in": "r²SCAN+rVV10", "starting_structure": "a measured one from the Crystallography Open Database"}, "values": {"infrared_active_lines": 40, "strongest_line_cm-1": 489, "its_intensity_km_per_mol": 583, "total_intensity_km_per_mol": 3033, "highest_polar_longitudinal_frequency_cm-1": 517, "lines": [{"frequency_cm-1": 46, "symmetry": "Au", "relative_intensity": null, "raman_active": false, "kinetic_energy": "Ba 76%, S 23%"}, {"frequency_cm-1": 48, "symmetry": "Ag", "relative_intensity": null, "raman_active": true, "kinetic_energy": "Ba 80%, Br 16%"}, {"frequency_cm-1": 49, "symmetry": "B3g", "relative_intensity": null, "raman_active": true, "kinetic_energy": "Ba 66%, Br 17%, S 15%"}, {"frequency_cm-1": 53, "symmetry": "B1g", "relative_intensity": null, "raman_active": true, "kinetic_energy": "Ba 94%"}, {"frequency_cm-1": 54, "symmetry": "B3g", "relative_intensity": null, "raman_active": true, "kinetic_energy": "Ba 63%, Br 21%, S 15%"}, {"frequency_cm-1": 58, "symmetry": "Au", "relative_intensity": null, "raman_active": false, "kinetic_energy": "Ba 82%"}, {"frequency_cm-1": 59, "symmetry": "B3u (∥ a)", "relative_intensity": 2, "raman_active": false, "kinetic_energy": "Ba 64%, S 27%"}, {"frequency_cm-1": 60, "symmetry": "B2u (∥ b)", "relative_intensity": 1, "raman_active": false, "kinetic_energy": "Ba 80%"}, {"frequency_cm-1": 62, "symmetry": "B1u (∥ c)", "relative_intensity": 0, "raman_active": false, "kinetic_energy": "Ba 90%"}, {"frequency_cm-1": 63, "symmetry": "B2u (∥ b)", "relative_intensity": 0, "raman_active": false, "kinetic_energy": "Ba 88%"}, {"frequency_cm-1": 63, "symmetry": "Ag", "relative_intensity": null, "raman_active": true, "kinetic_energy": "Ba 58%, Br 25%"}, {"frequency_cm-1": 65, "symmetry": "B2g", "relative_intensity": null, "raman_active": true, "kinetic_energy": "Ba 82%"}, {"frequency_cm-1": 65, "symmetry": "B1g", "relative_intensity": null, "raman_active": true, "kinetic_energy": "Ba 69%, Br 15%, S 15%"}, {"frequency_cm-1": 65, "symmetry": "Au", "relative_intensity": null, "raman_active": false, "kinetic_energy": "Ba 99%"}, {"frequency_cm-1": 68, "symmetry": "B3g", "relative_intensity": null, "raman_active": true, "kinetic_energy": "Ba 76%, S 16%"}, {"frequency_cm-1": 69, "symmetry": "B3u (∥ a)", "relative_intensity": 8, "raman_active": false, "kinetic_energy": "Ba 67%, Br 25%"}, {"frequency_cm-1": 71, "symmetry": "B2g", "relative_intensity": null, "raman_active": true, "kinetic_energy": "Ba 71%, Br 23%"}, {"frequency_cm-1": 75, "symmetry": "B2g", "relative_intensity": null, "raman_active": true, "kinetic_energy": "Ba 65%, Br 22%"}, {"frequency_cm-1": 76, "symmetry": "B1u (∥ c)", "relative_intensity": 2, "raman_active": false, "kinetic_energy": "Ba 77%"}, {"frequency_cm-1": 76, "symmetry": "Ag", "relative_intensity": null, "raman_active": true, "kinetic_energy": "Ba 79%"}, {"frequency_cm-1": 76, "symmetry": "B1g", "relative_intensity": null, "raman_active": true, "kinetic_energy": "Ba 91%"}, {"frequency_cm-1": 77, "symmetry": "Au", "relative_intensity": null, "raman_active": false, "kinetic_energy": "Ba 78%"}, {"frequency_cm-1": 78, "symmetry": "B2u (∥ b)", "relative_intensity": 0, "raman_active": false, "kinetic_energy": "Ba 81%"}, {"frequency_cm-1": 78, "symmetry": "Ag", "relative_intensity": null, "raman_active": true, "kinetic_energy": "Ba 92%"}, {"frequency_cm-1": 80, "symmetry": "B1u (∥ c)", "relative_intensity": 8, "raman_active": false, "kinetic_energy": "Ba 59%, Br 39%"}, {"frequency_cm-1": 82, "symmetry": "B3u (∥ a)", "relative_intensity": 2, "raman_active": false, "kinetic_energy": "Ba 61%, Br 20%, S 17%"}, {"frequency_cm-1": 83, "symmetry": "Au", "relative_intensity": null, "raman_active": false, "kinetic_energy": "Br 48%, S 28%, Ba 23%"}, {"frequency_cm-1": 85, "symmetry": "Ag", "relative_intensity": null, "raman_active": true, "kinetic_energy": "Ba 70%, S 15%"}, {"frequency_cm-1": 87, "symmetry": "B1g", "relative_intensity": null, "raman_active": true, "kinetic_energy": "Br 52%, Ba 43%"}, {"frequency_cm-1": 91, "symmetry": "B2g", "relative_intensity": null, "raman_active": true, "kinetic_energy": "Ba 69%, Br 16%"}, {"frequency_cm-1": 94, "symmetry": "B3g", "relative_intensity": null, "raman_active": true, "kinetic_energy": "Ba 79%, S 17%"}, {"frequency_cm-1": 94, "symmetry": "B1u (∥ c)", "relative_intensity": 0, "raman_active": false, "kinetic_energy": "Ba 74%, Br 22%"}, {"frequency_cm-1": 96, "symmetry": "B1g", "relative_intensity": null, "raman_active": true, "kinetic_energy": "Ba 65%, S 22%"}, {"frequency_cm-1": 96, "symmetry": "B2u (∥ b)", "relative_intensity": 3, "raman_active": false, "kinetic_energy": "Br 52%, Ba 40%"}, {"frequency_cm-1": 96, "symmetry": "Au", "relative_intensity": null, "raman_active": false, "kinetic_energy": "S 51%, Br 38%"}, {"frequency_cm-1": 97, "symmetry": "B3g", "relative_intensity": null, "raman_active": true, "kinetic_energy": "Br 40%, Ba 35%, S 24%"}, {"frequency_cm-1": 98, "symmetry": "B2g", "relative_intensity": null, "raman_active": true, "kinetic_energy": "Ba 60%, Br 34%"}, {"frequency_cm-1": 98, "symmetry": "Ag", "relative_intensity": null, "raman_active": true, "kinetic_energy": "Br 59%, Ba 32%"}, {"frequency_cm-1": 100, "symmetry": "B3u (∥ a)", "relative_intensity": 14, "raman_active": false, "kinetic_energy": "Br 53%, Ba 32%"}, {"frequency_cm-1": 103, "symmetry": "B3g", "relative_intensity": null, "raman_active": true, "kinetic_energy": "S 53%, Ba 38%"}, {"frequency_cm-1": 104, "symmetry": "B2g", "relative_intensity": null, "raman_active": true, "kinetic_energy": "Ba 55%, Br 24%, S 16%"}, {"frequency_cm-1": 104, "symmetry": "B1u (∥ c)", "relative_intensity": 25, "raman_active": false, "kinetic_energy": "Ba 44%, Br 41%"}, {"frequency_cm-1": 107, "symmetry": "B1g", "relative_intensity": null, "raman_active": true, "kinetic_energy": "S 62%, Ba 22%, Br 15%", "motion": "turns AlS₄ groups"}, {"frequency_cm-1": 110, "symmetry": "B3u (∥ a)", "relative_intensity": 1, "raman_active": false, "kinetic_energy": "Ba 71%, S 19%"}, {"frequency_cm-1": 111, "symmetry": "Ag", "relative_intensity": null, "raman_active": true, "kinetic_energy": "Br 46%, S 43%"}, {"frequency_cm-1": 112, "symmetry": "B1u (∥ c)", "relative_intensity": 11, "raman_active": false, "kinetic_energy": "S 45%, Br 25%, Ba 25%"}, {"frequency_cm-1": 113, "symmetry": "B2u (∥ b)", "relative_intensity": 15, "raman_active": false, "kinetic_energy": "S 86%", "motion": "turns AlS₄ groups"}, {"frequency_cm-1": 115, "symmetry": "B3u (∥ a)", "relative_intensity": 1, "raman_active": false, "kinetic_energy": "Br 47%, S 31%, Ba 20%"}, {"frequency_cm-1": 115, "symmetry": "Ag", "relative_intensity": null, "raman_active": true, "kinetic_energy": "Ba 47%, S 37%"}, {"frequency_cm-1": 120, "symmetry": "B3u (∥ a)", "relative_intensity": 30, "raman_active": false, "kinetic_energy": "Ba 67%, S 21%"}, {"frequency_cm-1": 122, "symmetry": "B3g", "relative_intensity": null, "raman_active": true, "kinetic_energy": "S 65%, Ba 29%", "motion": "turns AlS₄ groups"}, {"frequency_cm-1": 122, "symmetry": "B2g", "relative_intensity": null, "raman_active": true, "kinetic_energy": "Br 50%, Ba 38%"}, {"frequency_cm-1": 125, "symmetry": "B1u (∥ c)", "relative_intensity": 3, "raman_active": false, "kinetic_energy": "Br 39%, S 31%, Ba 30%"}, {"frequency_cm-1": 125, "symmetry": "B1g", "relative_intensity": null, "raman_active": true, "kinetic_energy": "S 92%", "motion": "turns AlS₄ groups"}, {"frequency_cm-1": 133, "symmetry": "B2g", "relative_intensity": null, "raman_active": true, "kinetic_energy": "S 71%, Ba 17%", "motion": "turns AlS₄ groups"}, {"frequency_cm-1": 133, "symmetry": "B2u (∥ b)", "relative_intensity": 5, "raman_active": false, "kinetic_energy": "S 87%", "motion": "turns AlS₄ groups"}, {"frequency_cm-1": 136, "symmetry": "B1u (∥ c)", "relative_intensity": 9, "raman_active": false, "kinetic_energy": "S 82%", "motion": "turns AlS₄ groups"}, {"frequency_cm-1": 136, "symmetry": "B3u (∥ a)", "relative_intensity": 17, "raman_active": false, "kinetic_energy": "S 63%, Ba 31%"}, {"frequency_cm-1": 136, "symmetry": "Au", "relative_intensity": null, "raman_active": false, "kinetic_energy": "S 92%", "motion": "turns AlS₄ groups"}, {"frequency_cm-1": 142, "symmetry": "B3u (∥ a)", "relative_intensity": 0, "raman_active": false, "kinetic_energy": "S 66%, Ba 16%", "motion": "turns AlS₄ groups"}, {"frequency_cm-1": 143, "symmetry": "Ag", "relative_intensity": null, "raman_active": true, "kinetic_energy": "S 74%", "motion": "turns AlS₄ groups"}, {"frequency_cm-1": 148, "symmetry": "B2g", "relative_intensity": null, "raman_active": true, "kinetic_energy": "S 54%, Ba 19%"}, {"frequency_cm-1": 150, "symmetry": "B2u (∥ b)", "relative_intensity": 59, "raman_active": false, "kinetic_energy": "S 75%, Ba 20%"}, {"frequency_cm-1": 150, "symmetry": "Ag", "relative_intensity": null, "raman_active": true, "kinetic_energy": "S 72%", "motion": "shifts AlS₄ groups"}, {"frequency_cm-1": 151, "symmetry": "B1u (∥ c)", "relative_intensity": 14, "raman_active": false, "kinetic_energy": "S 66%, Ba 17%"}, {"frequency_cm-1": 156, "symmetry": "Au", "relative_intensity": null, "raman_active": false, "kinetic_energy": "S 72%, Ba 18%", "motion": "shifts AlS₄ groups"}, {"frequency_cm-1": 157, "symmetry": "B3g", "relative_intensity": null, "raman_active": true, "kinetic_energy": "S 88%", "motion": "shifts AlS₄ groups"}, {"frequency_cm-1": 159, "symmetry": "B1g", "relative_intensity": null, "raman_active": true, "kinetic_energy": "S 84%", "motion": "shifts AlS₄ groups"}, {"frequency_cm-1": 160, "symmetry": "B2g", "relative_intensity": null, "raman_active": true, "kinetic_energy": "S 73%, Ba 16%", "motion": "shifts AlS₄ groups"}, {"frequency_cm-1": 176, "symmetry": "B2u (∥ b)", "relative_intensity": 10, "raman_active": false, "kinetic_energy": "S 95%", "motion": "bends AlS₄ groups"}, {"frequency_cm-1": 181, "symmetry": "B2g", "relative_intensity": null, "raman_active": true, "kinetic_energy": "S 96%", "motion": "bends AlS₄ groups"}, {"frequency_cm-1": 187, "symmetry": "B1g", "relative_intensity": null, "raman_active": true, "kinetic_energy": "S 89%", "motion": "bends AlS₄ groups"}, {"frequency_cm-1": 188, "symmetry": "Ag", "relative_intensity": null, "raman_active": true, "kinetic_energy": "S 90%", "motion": "bends AlS₄ groups"}, {"frequency_cm-1": 188, "symmetry": "Au", "relative_intensity": null, "raman_active": false, "kinetic_energy": "S 96%", "motion": "bends AlS₄ groups"}, {"frequency_cm-1": 188, "symmetry": "B1u (∥ c)", "relative_intensity": 9, "raman_active": false, "kinetic_energy": "S 87%", "motion": "bends AlS₄ groups"}, {"frequency_cm-1": 199, "symmetry": "B3g", "relative_intensity": null, "raman_active": true, "kinetic_energy": "S 91%", "motion": "bends AlS₄ groups"}, {"frequency_cm-1": 202, "symmetry": "B3u (∥ a)", "relative_intensity": 5, "raman_active": false, "kinetic_energy": "S 88%", "motion": "bends AlS₄ groups"}, {"frequency_cm-1": 222, "symmetry": "Ag", "relative_intensity": null, "raman_active": true, "kinetic_energy": "S 76%, Al 22%", "motion": "bends AlS₄ groups"}, {"frequency_cm-1": 229, "symmetry": "B2g", "relative_intensity": null, "raman_active": true, "kinetic_energy": "S 77%, Al 21%", "motion": "bends AlS₄ groups"}, {"frequency_cm-1": 229, "symmetry": "B2u (∥ b)", "relative_intensity": 3, "raman_active": false, "kinetic_energy": "S 74%, Al 22%", "motion": "bends AlS₄ groups"}, {"frequency_cm-1": 230, "symmetry": "B1u (∥ c)", "relative_intensity": 6, "raman_active": false, "kinetic_energy": "S 74%, Al 24%", "motion": "bends AlS₄ groups"}, {"frequency_cm-1": 231, "symmetry": "B3u (∥ a)", "relative_intensity": 4, "raman_active": false, "kinetic_energy": "S 72%, Al 24%", "motion": "bends AlS₄ groups"}, {"frequency_cm-1": 233, "symmetry": "Au", "relative_intensity": null, "raman_active": false, "kinetic_energy": "S 76%, Al 20%", "motion": "bends AlS₄ groups"}, {"frequency_cm-1": 235, "symmetry": "Ag", "relative_intensity": null, "raman_active": true, "kinetic_energy": "S 71%, Al 27%", "motion": "bends AlS₄ groups"}, {"frequency_cm-1": 236, "symmetry": "B2g", "relative_intensity": null, "raman_active": true, "kinetic_energy": "S 80%, Al 17%", "motion": "bends AlS₄ groups"}, {"frequency_cm-1": 238, "symmetry": "B3g", "relative_intensity": null, "raman_active": true, "kinetic_energy": "S 78%, Al 17%", "motion": "bends AlS₄ groups"}, {"frequency_cm-1": 241, "symmetry": "B3u (∥ a)", "relative_intensity": 4, "raman_active": false, "kinetic_energy": "S 74%, Al 24%", "motion": "bends AlS₄ groups"}, {"frequency_cm-1": 247, "symmetry": "B1g", "relative_intensity": null, "raman_active": true, "kinetic_energy": "S 82%", "motion": "bends AlS₄ groups"}, {"frequency_cm-1": 247, "symmetry": "B1u (∥ c)", "relative_intensity": 0, "raman_active": false, "kinetic_energy": "S 84%", "motion": "bends AlS₄ groups"}, {"frequency_cm-1": 377, "symmetry": "B3u (∥ a)", "relative_intensity": 0, "raman_active": false, "kinetic_energy": "S 99%", "motion": "stretches Al–S symmetrically"}, {"frequency_cm-1": 381, "symmetry": "B1u (∥ c)", "relative_intensity": 1, "raman_active": false, "kinetic_energy": "S 99%", "motion": "stretches Al–S symmetrically"}, {"frequency_cm-1": 382, "symmetry": "Ag", "relative_intensity": null, "raman_active": true, "kinetic_energy": "S 98%", "motion": "stretches Al–S symmetrically"}, {"frequency_cm-1": 382, "symmetry": "B2g", "relative_intensity": null, "raman_active": true, "kinetic_energy": "S 98%", "motion": "stretches Al–S symmetrically"}, {"frequency_cm-1": 446, "symmetry": "Ag", "relative_intensity": null, "raman_active": true, "kinetic_energy": "Al 58%, S 42%", "motion": "stretches Al–S antisymmetrically"}, {"frequency_cm-1": 447, "symmetry": "B3u (∥ a)", "relative_intensity": 79, "raman_active": false, "kinetic_energy": "Al 58%, S 42%", "motion": "stretches Al–S antisymmetrically"}, {"frequency_cm-1": 448, "symmetry": "B2g", "relative_intensity": null, "raman_active": true, "kinetic_energy": "Al 60%, S 40%", "motion": "stretches Al–S antisymmetrically"}, {"frequency_cm-1": 449, "symmetry": "Ag", "relative_intensity": null, "raman_active": true, "kinetic_energy": "Al 59%, S 40%", "motion": "stretches Al–S antisymmetrically"}, {"frequency_cm-1": 453, "symmetry": "B1u (∥ c)", "relative_intensity": 17, "raman_active": false, "kinetic_energy": "Al 61%, S 39%", "motion": "stretches Al–S antisymmetrically"}, {"frequency_cm-1": 459, "symmetry": "B1u (∥ c)", "relative_intensity": 47, "raman_active": false, "kinetic_energy": "Al 58%, S 41%", "motion": "stretches Al–S antisymmetrically"}, {"frequency_cm-1": 461, "symmetry": "B3u (∥ a)", "relative_intensity": 2, "raman_active": false, "kinetic_energy": "Al 58%, S 42%", "motion": "stretches Al–S antisymmetrically"}, {"frequency_cm-1": 474, "symmetry": "B2g", "relative_intensity": null, "raman_active": true, "kinetic_energy": "Al 57%, S 43%", "motion": "stretches Al–S antisymmetrically"}, {"frequency_cm-1": 489, "symmetry": "B2u (∥ b)", "relative_intensity": 100, "raman_active": false, "kinetic_energy": "Al 64%, S 36%", "motion": "stretches Al–S antisymmetrically"}, {"frequency_cm-1": 489, "symmetry": "Au", "relative_intensity": null, "raman_active": false, "kinetic_energy": "Al 64%, S 35%", "motion": "stretches Al–S antisymmetrically"}, {"frequency_cm-1": 498, "symmetry": "B3g", "relative_intensity": null, "raman_active": true, "kinetic_energy": "Al 63%, S 37%", "motion": "stretches Al–S antisymmetrically"}, {"frequency_cm-1": 499, "symmetry": "B1g", "relative_intensity": null, "raman_active": true, "kinetic_energy": "Al 63%, S 37%", "motion": "stretches Al–S antisymmetrically"}]}, "ground_state": {"method": "r²SCAN+rVV10", "program": "dft", "energy_above_hull_meV_per_atom": 0, "magnetic_order": "none"}, "notes_on_the_results": {"notes": ["The Born charges, as means over directions and each element's atoms, are 2.68 for Ba, 2.35 for Al, −2.25 for S and −1.41 for Br. A line's dipole needn't follow from the mean Born charges, since their principal values run from −2.84 to −1.91 for S."]}, "run_times": {"this_property": ["r²SCAN+rVV10 finite-difference Γ-point phonons with their ground state (36 atoms, 12 k-points): 4.8 min on 16 vCPUs (Intel Xeon).", "r²SCAN DFPT permittivity and Born charges with their ground state (36 atoms, 12 k-points, further k-points of its own for the field's response): 40 s on 16 vCPUs (Intel Xeon).", "Together these used 88 vCPU-minutes."]}}